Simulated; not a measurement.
{"formula": "Y3Cu5", "space_group": "Cmcm", "property": "Bader charges", "method": {"name": "r²SCAN, with Bader's analysis of the density", "program": "our DFT code", "known_error": "In our tests on over 100 crystals, our DFT code's and VASP's mean charges of an element differed by 0.01 e in the median, and by about 0.3 e at most, in perchlorates, where our DFT code's match a calculation with all the electrons."}, "notes": ["Sites are numbered by element in the order of the structure's list, and are given only where an element's atoms differ by 0.05 e or more.", "A Bader charge is not an oxidation state: in a salt it's usually smaller, and in an alloy it also counts how the atoms share the space.", "Our own script averages the atoms' charges, and gives any maximum of the density on a bond between two like atoms of a non-metal or metalloid to those atoms.", "Electrons between the atoms, as in an electride, count as an atom's unless the density has a maximum there."], "values": {"mean_charges_e": {"Y": 1.59, "Cu": -0.95}, "charges_of_unlike_sites_e": {"Y1": 1.54, "Y2": 1.61, "Cu1": -1.39, "Cu2": -0.81, "Cu3": -0.87}, "mean_basin_volumes_Å3": {"Y": 16.6, "Cu": 20.0}}, "structure": {"cell": {"a": 4.118, "b": 9.96, "c": 14.628}, "sites": [["Y", "4c", 0, 0.1261, 0.25], ["Y", "8f", 0, 0.4069, 0.1009], ["Cu", "4c", 0, 0.8337, 0.25], ["Cu", "8f", 0, 0.1133, 0.0404], ["Cu", "8f", 0, 0.2959, 0.6031]], "relaxed_in": "r²SCAN", "starting_structure": "a calculated one from the Open Quantum Materials Database"}, "ground_state": {"method": "r²SCAN", "program": "our DFT code", "energy_above_hull_meV_per_atom": 6, "magnetic_order": "none"}, "run_times": {"this_property": ["Our DFT code, r²SCAN single point with Bader charges (16 atoms, 300 k-points): 36 s on 16 vCPUs (Intel Xeon)."]}}